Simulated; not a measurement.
{"formula": "Fe2(TeO3)3", "space_group": "Pnma", "property": "magnetic ground state among collinear orders", "method": {"name": "r²SCAN+U (U = 2.5 eV on Fe)", "program": "dft", "known_error": "On oxides and halides with a U in our tests, it told rightly whether a magnet has a net moment or is an antiferromagnet in 158 of 184, missed measured ordered moments by 0.3 μB on average, and gave an order to 10 of 11 that really have none. Its competing phases and elements may have used any of our builds. Put on one zero, their energies agreed within 0.13 meV per atom in nine of ten, but about one magnetic run in fifty ended in another state."}, "notes": ["The moments are spins alone, and a site's is that within a sphere whose radius is about 0.4 of its atom's shortest bond.", "A label such as O1 counts that element's sites, in the structure's order.", "The values with spin–orbit coupling rest on a further run, with no atom moved and the spins started along c. All the others leave it out.", "In our tests on oxides, the gap in r²SCAN with a U missed measured ones by 0.5 eV on average, and was about as often too wide as too narrow."], "caution": "Some of these results are doubtful; see the notes after them.", "structure": {"cell": {"a": 9.577, "b": 7.555, "c": 11.127}, "sites": [["Fe", "8d", 0.2261, 0.0556, 0.0579], ["Te", "4c", 0.0375, 0.25, 0.4893], ["Te", "4c", 0.0348, 0.25, 0.8372], ["Te", "4c", 0.3891, 0.25, 0.3209], ["O", "4c", 0.08, 0.25, 0.0069], ["O", "4c", 0.2587, 0.25, 0.1888], ["O", "4c", 0.3488, 0.25, 0.9622], ["O", "8d", 0.0933, 0.5647, 0.1568], ["O", "8d", 0.0972, 0.0661, 0.5934], ["O", "8d", 0.1983, 0.5645, 0.9031]], "relaxed_in": "r²SCAN+U (U = 2.5 eV on Fe)", "starting_structure": "a calculated one from the Materials Project"}, "values": {"magnetic_order": "antiferromagnetic", "kind_of_order_is_decided_in_this_method": true, "net_moment_μB_per_formula_unit": 0.0, "site_moments_μB": {"Fe": [3.93, -3.93], "O1": [0.12, -0.12], "O2": [0.12, -0.12], "O3": [0.11, -0.11], "O4": [0.11, -0.11], "O5": [0.1, -0.1], "O6": [0.09, -0.09]}, "with_spin_orbit": {"sizes_of_spin_moments_μB": {"Fe": 3.92}}, "without_it_on_the_same_k_points": {"sizes_of_spin_moments_μB": {"Fe": 3.93}}, "list_of_orders": [{"order": "the ground state's order (spins opposed in none of the Fe–Fe pairs at 2.94 Å, all at 4.60 Å, none at 4.62 Å and all at 5.89 Å)", "energy_meV_per_magnetic_atom": -14.5}, {"order": "spins opposed in all of the Fe–Fe pairs at 2.94 Å, none at 4.60 Å, all at 4.62 Å and all at 5.89 Å", "energy_meV_per_magnetic_atom": -11.6}, {"order": "spins opposed in 1/4 of the Fe–Fe pairs at 2.94 Å, 3/4 at 4.60 Å, 1/4 at 4.62 Å and 3/4 at 5.89 Å", "energy_meV_per_magnetic_atom": -10.7}, {"order": "spins opposed in half of the Fe–Fe pairs at 2.94 Å, half at 4.60 Å, half at 4.62 Å and all at 5.89 Å", "energy_meV_per_magnetic_atom": -10.3}, {"order": "parallel spins", "energy_meV_per_magnetic_atom": 0}]}, "ground_state": {"method": "r²SCAN+U", "program": "dft", "energy_above_hull_meV_per_atom": 5}, "notes_on_the_results": {"notes": ["By their coarse meshes of k-points, the list's energies can be several meV off.", "Spins are parallel out to 2.94 Å, and opposed in all of the Fe–Fe pairs at 4.60 Å and in none at 4.62 Å. The spins form (001) layers 1.3 to 4.3 Å apart, two up and two down.", "This is the lowest state found from 35 collinear starts. The list's distances and energies, per Fe, are from rougher runs with fewer k-points, on the structure relaxed from parallel spins. With the full k-points, and relaxed only where that promised a gain, this state lies 14.5 meV per Fe below parallel spins. Relaxing this order promised next to no gain, so its structure is the one to which the parallel start relaxed. The list leaves out further states, from −9.8 up."]}}